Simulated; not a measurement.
{"series": "Capture at the levels of Sc_Hf–Sc_Hf in monoclinic HfO₂", "what_changes": "the charge", "about": "These values are gathered from the members' own records, and the series may have further members that aren't given here. A pair of members is compared in the methods that have both. The methods disagree on it if two put it in opposite orders, each by more than any stated margin, and it's otherwise too close to tell if one is within that margin. Signs are counted likewise. A percentage is null where the mean size is within the margin. Agreement between methods doesn't show that they're right.", "quantities": [{"quantity": "the level above the valence band, in eV", "methods_and_checks": ["DFT, in supercells of 120 to 224 sites, with the screened hybrid HSE06, r²SCAN with 1/ε∞ of exact exchange (DD-r²SCAN), the middle-range hybrid HISS and plain r²SCAN. Each has its own band edges and its own curves, along the line between the two charges' minima. A small v is a vacancy. HSE06's levels passed their lab check, missing 55 measured ones, mostly in Si, Ge and GaN, by 0.13 eV on average (10% of the gap), while HISS's and r²SCAN's failed it. HSE06's differences within a host missed by 0.14 eV, nearly their own mean size, its only three in oxides were about 0.4 eV too shallow, and no gate oxide or silicon nitride was checked."], "members": [{"member": "(+2/+1)", "note": "Its own record has further notes.", "HSE06": 0.23, "DD-r²SCAN": 0.7, "HISS": 0.73}, {"member": "(+1/0)", "note": "Its own record has further notes. It's outside the gap in r²SCAN.", "HSE06": 0.48, "DD-r²SCAN": 0.97, "r²SCAN": -0.04}, {"member": "(-1/-2)", "note": "-1 is never the stable charge. Its own record has further notes.", "HSE06": 1.01, "DD-r²SCAN": 1.51, "HISS": 1.6, "r²SCAN": 0.34}]}, {"quantity": "the mean of the two charges' relaxation energies, in eV", "methods_and_checks": ["DFT, in supercells of 120 to 224 sites, with the screened hybrid HSE06, r²SCAN with 1/ε∞ of exact exchange (DD-r²SCAN), the middle-range hybrid HISS and plain r²SCAN. Each has its own band edges and its own curves, along the line between the two charges' minima. A small v is a vacancy. These missed their lab check: 20 in HSE06, mostly in GaN, were too large by 0.17 eV on average (53% of their mean), as an offset and not a factor, though changes within a host were good to 28%."], "members": [{"member": "(+2/+1)", "note": "Its own record has further notes. HSE06's, DD-r²SCAN's and HISS's rest on an extended curve.", "HSE06": 1.19, "DD-r²SCAN": 1.27, "HISS": 1.46}, {"member": "(+1/0)", "note": "Its own record has further notes. HSE06's, DD-r²SCAN's, HISS's and r²SCAN's rest on an extended curve.", "HSE06": 1.22, "DD-r²SCAN": 1.3, "HISS": 1.45, "r²SCAN": 0.35}, {"member": "(-1/-2)", "note": "-1 is never the stable charge. Its own record has further notes. HSE06's, DD-r²SCAN's and r²SCAN's rest on an extended curve.", "HSE06": 1.18, "DD-r²SCAN": 1.33, "HISS": 1.45}]}, {"quantity": "the classical barrier to capturing a hole, in eV, where the level is in the gap and the curves give one under 2.5", "methods_and_checks": ["DFT, in supercells of 120 to 224 sites, with the screened hybrid HSE06, r²SCAN with 1/ε∞ of exact exchange (DD-r²SCAN), the middle-range hybrid HISS and plain r²SCAN. Each has its own band edges and its own curves, along the line between the two charges' minima. A small v is a vacancy. These missed their lab check: half of 16 in HSE06 were 0.12 to 2.3 eV where the measured activation energy is under 0.09, so a high one doesn't show that the real capture is slow."], "members": [{"member": "(+2/+1)", "note": "Its own record has further notes. HSE06's, DD-r²SCAN's and HISS's rest on an extended curve.", "DD-r²SCAN": 0.05, "HISS": 0.09}, {"member": "(+1/0)", "note": "Its own record has further notes. HSE06's, DD-r²SCAN's and HISS's rest on an extended curve.", "DD-r²SCAN": 0.01, "HISS": 0.03}, {"member": "(-1/-2)", "note": "-1 is never the stable charge. Its own record has further notes. HSE06's, DD-r²SCAN's, HISS's and r²SCAN's rest on an extended curve.", "HSE06": 0.0, "DD-r²SCAN": 0.02, "HISS": 0.01, "r²SCAN": 0.04}]}]}